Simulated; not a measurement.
{"formula": "Sr2AcPaO6", "space_group": "P2_1/c", "property": "spin–orbit splittings at the band edges", "method": {"name": "r²SCAN with spin–orbit coupling", "program": "dft", "known_error": "In our tests on 11 semiconductors with no atom heavier than tellurium, r²SCAN's split-off energies were typically 5% under the measured ones (in Carrier and Wei, arXiv:cond-mat/0403409), while its gaps are usually too narrow, and its spin splittings have had only one test against measurement (Sakano et al., arXiv:1205.3005)."}, "notes": ["The bands, and so the gap, were made self-consistent with spin–orbit coupling, with no atom moved.", "The crystal has an inversion, which with time reversal keeps every level twofold, so no band's spins are split.", "Coordinates of k are in the reciprocal axes of the conventional cell.", "The remaining notes are on the crystal's structure and ground state.", "Few compounds of Pa have been made, so a missing competing phase is likelier than usual.", "Where empty 5f levels set the gap, that in r²SCAN can be far narrower than a hybrid functional's, and we haven't tested it against measurement.", "With spin–orbit coupling a gap in r²SCAN is usually too narrow, so it needn't be nearer the real one than the gap without."], "structure": {"cell": {"a": 6.115, "b": 6.349, "c": 10.722, "beta": 124.64}, "sites": [["Sr", "4e", 0.2303, 0.0474, 0.7431], ["Ac", "2a", 0, 0, 0], ["Pa", "2d", 0.5, 0, 0.5], ["O", "4e", 0.1529, 0.1762, 0.4452], ["O", "4e", 0.2458, 0.7164, 0.4218], ["O", "4e", 0.3934, 0.0676, 0.2696]], "relaxed_in": "r²SCAN", "starting_structure": "a calculated one from the Alexandria database"}, "values": {"r²SCAN_gap_without_the_coupling_eV": 3.79, "r²SCAN_gap_with_the_coupling_eV": 3.35, "valence_top_at": "Γ", "conduction_bottom_at": "zone-boundary point k = (0.5, 0, 0)", "valence_spin_splitting_meV": 0, "valence_spin_splitting_coefficient_α_eV_Å": 0, "conduction_spin_splitting_meV": 0, "conduction_spin_splitting_coefficient_α_eV_Å": 0}, "ground_state": {"method": "r²SCAN", "program": "dft", "energy_above_hull_meV_per_atom": 21, "magnetic_order": "none"}, "notes_on_the_results": {"notes": ["Without the coupling, neither edge is a threefold level that lies clear of the other bands, so no split-off energy is given."]}, "run_times": {"this_property": ["r²SCAN+SOC single point with band energies (20 atoms, 36 k-points, with a search for the band edges over many further k-points): 22 min on 16 vCPUs (Intel Xeon)."]}}